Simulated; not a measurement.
{"formula": "Pd16S7", "space_group": "I-43m", "property": "dilute substitutional solute", "of": {"solute": "Te"}, "method": {"name": "r²SCAN supercell, relaxed in a fixed cell and corrected for its strain", "program": "dft", "known_error": "In pure non-magnetic metals, plain r²SCAN missed 22 measured heats of solution by 0.13 eV on average and up to 0.5, 32 changes of volume by 0.6 Å³ and up to 3.8, with transition metals' the worst, and 18 bindings with a vacancy by 0.07 eV and up to 0.2, and all three heats at saturation were 0.3 to 0.7 eV too high; no compound was checked."}, "notes": ["One atom of Te took the place of one of S or Pd in a supercell of 92 atoms that repeats every 12.7 Å, and the atoms were relaxed in the fixed cell. Each of four unlike sites was calculated.", "An element's sites are numbered in the order in which the structure lists them."], "values": {"replaces": "S", "site": ["S", "8c", 0.3438, 0.3438, 0.3438], "heat_of_solution_from_its_element_eV": -0.42, "chemical_potential_of_the_replaced_atom_for_that_heat_from_its_element_eV": -0.89, "heat_of_solution_at_saturation_eV": 0.49, "change_of_volume_Å3_per_solute_atom": 11.9}, "structure": {"cell": {"a": 8.986}, "sites": [["Pd", "8c", 0.1159, 0.1159, 0.1159], ["Pd", "24g", 0.1692, 0.1692, 0.4175], ["S", "6b", 0, 0.5, 0.5], ["S", "8c", 0.3438, 0.3438, 0.3438]], "relaxed_in": "r²SCAN", "starting_structure": "a measured one from the Crystallography Open Database"}, "ground_state": {"method": "r²SCAN", "program": "dft", "energy_above_hull_meV_per_atom": 0, "magnetic_order": "none"}, "notes_on_the_results": {"notes": ["Its heat of solution on S2 is −0.42 eV, counted from trigonal Te (space group P3_121), so dissolving it gives off heat. That is for the growth of the host that favours the solute most, with a chemical potential, counted from the element at 0 K, of −0.89 eV for S, in equilibrium with solid Pd₃S from the Materials Project. The heat would be −0.18 eV on S1, 0.59 eV on Pd2 and 0.62 eV on Pd1, in the growth that favours each. So those differences needn't be site preferences. The Te prefers the site of S2 to that of Pd2 by 1.03 eV where the host is grown poorest in S, and the site of S2 to that of Pd2 by 0.97 eV where it is poorest in Pd. At saturation the heat on S2 is 0.49 eV, with chemical potentials, counted from the elements at 0 K, of −0.90 eV for Te and −0.89 eV for S, in equilibrium with solid Pd₃S from the Materials Project and solid Pd₃Te₂ from OQMD. That heat depends on how stable solid Pd₃Te₂ really is, for which only a predicted structure was used. The higher the heat at saturation, the less dissolves.", "With the Te on S2, relaxing moves the nearest atoms: 6 Pd by 0.11 to 0.24 Å outwards. The Te ends 0.04 Å off the site, and as nearest neighbours has 6 Pd at 2.53 to 2.64 Å. By the cell's stress and the host's bulk modulus, each atom of Te would swell the crystal by 11.9 Å³, or 76% of a mean atom's volume. For the fixed cell's strain, 0.03 eV has been taken off its energy there. For a large misfit, larger cells changed the heats by up to 0.2 eV in our three tests, and may change them by more. This state has no moments, and no run started with one on the solute.", "On S1 the Te would change the volume by +10.3 Å³, and has 4 Pd at 2.50 Å. On Pd2 it would change the volume by +11.3 Å³, and has 2 S at 2.52 to 2.69 Å and 5 Pd at 2.64 to 2.81 Å. On Pd1 it would change the volume by +14.3 Å³, and has 9 Pd at 2.58 to 3.27 Å and 3 S at 2.88 Å.", "No site between the atoms was calculated. Each cell was relaxed again after the Te had been pushed 0.3 Å off its place, so that no symmetry could hold it. That gained no more than 0.02 eV. A lower form may still have been missed. Zero-point motion and the entropy of vibrations are left out."]}, "run_times": {"this_property": ["Choice of a supercell: 2 s on 16 vCPUs (Intel Xeon).", "r²SCAN single point (23 atoms, 500 k-points): 47 s on 4 vCPUs (AMD EPYC 9R45).", "r²SCAN single point, 10 runs: from 19 s (23 atoms, 500 k-points) to 6.7 min (92 atoms, 5×5×5 k-mesh) on 16 vCPUs (AMD EPYC), summing to 23 min.", "r²SCAN relaxation in a fixed cell, 12 runs (92 atoms, 16 k-points): from 49 s (4 steps) to 3.5 min (6 steps) on 16 vCPUs (AMD EPYC), summing to 21 min.", "Together these used 12 vCPU-hours.", "Its runs, timed or not, include those on the perfect crystal, but not any shared ones behind its elements' energies and its competing phases."]}}